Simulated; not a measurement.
{"formula": "Ni4Pt", "space_group": "I4/m", "property": "electric field gradients and quadrupole couplings", "method": {"name": "r²SCAN", "program": "our DFT code", "known_error": "These runs use our DFT code's usual PAW data, as the ground state did."}, "notes": ["The gradients are for atoms at rest. Vzz is the tensor's principal value of largest size. A coupling is the size of eQVzz/h, for the isotope's tabulated quadrupole moment Q (Stone, IAEA, INDC(NDS)-0833, 2021).", "Spin–orbit coupling is left out, which can move the gradients at and beside Pt. In our tests it moved some heavy elements' by next to nothing, and Bi's in Bi₂Se₃ by over half.", "We haven't compared a gradient at Pt with measurement, so the known error doesn't cover it.", "The gradients are those of the magnetic state, whose order, uneven filling of the orbitals or slight distortion can give a site a gradient or an asymmetry that the structure's symmetry forbids. Where it makes a site's atoms differ, the largest is given. An NQR line leaves out the hyperfine field of that order, which would split it.", "The remaining notes are on the crystal's structure and ground state.", "r²SCAN can give a metal moments that are too large, or that the real one lacks, and can choose the wrong order."], "caution": "Some of these results are doubtful; see the notes after them.", "values": {"sites": {"Ni": {"Vzz_1e21_V_per_m2": 0.73, "asymmetry": 0.0, "isotope": "61Ni", "quadrupole_coupling_size_MHz": 2.84, "highest_NQR_line_MHz": 1.42}, "Pt": {"Vzz_1e21_V_per_m2": 1.6, "asymmetry": 0.0, "Vzz_axis": "along c"}}}, "structure": {"cell": {"a": 5.677, "c": 3.602}, "sites": [["Ni", "8h", 0.1949, 0.404, 0], ["Pt", "2a", 0, 0, 0]], "relaxed_in": "r²SCAN", "starting_structure": "a calculated one from the Alexandria database"}, "ground_state": {"method": "r²SCAN", "program": "our DFT code", "energy_above_hull_meV_per_atom": 5, "magnetic_order": "ferromagnetic"}, "notes_on_the_results": {"notes": ["By Löwdin's projections in our DFT code, Pt's d orbitals hold 9.05 electrons, and dxy + dx²−y² − (dxz + dyz)/2 − dz² is −0.01, with z along the axis of Vzz. These counts move charge from anions to cations, so they compare only between sites with like neighbours, and to about 0.03 electron. A positive imbalance makes Vzz more positive, but uneven p orbitals, which aren't counted, often outweigh it.", "The gradient at Pt is what is left of large parts that cancel.", "The gradient at Ni is less sure than the known error says. In our repeats of gradients over 0.3 × 10²¹ V/m² that passed our other checks, our DFT code's and VASP's sizes differed by over a quarter at 17 of 48 sites of Ni, against 4% of the sites of most other elements.", "At Ni, a coarser mesh of k-points may change the gradient by up to a quarter, or by 0.04 × 10²¹ V/m² where it is small."]}, "run_times": {"this_property": ["Our DFT code, r²SCAN single point with electric field gradients (5 atoms, 6,912 k-points, spin-polarised): 71 s on 16 vCPUs (Intel Xeon).", "Our DFT code, r²SCAN single point with electric field gradients on a coarser k-mesh as a check (5 atoms, 3,072 k-points, spin-polarised): 90 s on 4 vCPUs (Intel Xeon).", "Our DFT code, r²SCAN single point (5 atoms, 1,440 k-points, spin-polarised): 44 s on 4 vCPUs (AMD EPYC).", "Together these used 28 vCPU-minutes."]}}